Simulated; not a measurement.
{"formula": "K2Zn6O7", "space_group": "P4_2/mnm", "property": "relaxed structure and formation energy", "method": {"name": "r²SCAN", "program": "dft", "known_error": "On oxides and halides in our tests, it missed measured formation enthalpies by 0.07 eV per atom and volumes by 1% on average. Its competing phases and elements may have used one too. Put on one zero, their energies agreed within 0.13 meV per atom in nine of ten, but about one magnetic run in fifty ended in another state."}, "notes": ["The hull is built from a list of measured and predicted phases of these elements, in the same method. Most of those were relaxed by a learned potential and then loosely by DFT, which in a few left the potential's cell as it was.", "A label such as Zn1 counts that element's sites, in the structure's order.", "The formation energy is relative to bcc K, hcp Zn and O₂ molecules.", "The relaxed crystal is itself among the listed phases, one from the Materials Project.", "The gap of an oxide of Zn, Cd, In or tetravalent Sn in r²SCAN is often half the real one."], "structure": {"cell": {"a": 10.823, "c": 3.318}, "sites": [["K", "4f", 0.3579, 0.3579, 0], ["Zn", "4f", 0.1214, 0.1214, 0], ["Zn", "8i", 0.1521, 0.5869, 0], ["O", "2a", 0, 0, 0], ["O", "4g", 0.3075, 0.6925, 0], ["O", "8i", 0.0042, 0.6878, 0]], "relaxed_in": "r²SCAN", "before_relaxation": {"source": "a measured one from the Crystallography Open Database", "space_group": "P4_2nm", "cell": {"a": 10.912, "c": 3.325}, "sites": [["K", "4c", 0.1525, 0.1525, 0], ["Zn", "4c", 0.3801, 0.3801, 0.0137], ["Zn", "8d", 0.0847, 0.6552, 0.0291], ["O", "2a", 0, 0, 0.6522], ["O", "4c", 0.3048, 0.3048, 0.5613], ["O", "8d", 0.0078, 0.3131, 0.5077]]}}, "values": {"formation_energy_eV_per_atom": -1.601, "energy_above_hull_meV_per_atom": 6, "cohesive_energy_eV_per_atom": 3.63, "band_gap_eV": 1.4, "gap_is_direct": true, "least_direct_gap_eV": 1.4, "density_g_per_cm3": 4.98, "volume_Å3_per_atom": 12.96, "magnetic_order": "none", "dimensions_of_bonding": 3, "is_polar": false, "nearest_neighbours_Å": {"Zn–O": 1.86, "K–O": 2.74}, "neighbours": {"K": "8 O (2 at 2.74, 4 at 2.89 and 2 at 3.03 Å) [KO₈ cube]", "Zn1": "5 O (1 at 1.86, 2 at 1.98 and 2 at 2.47 Å)", "Zn2": "4 O (1 at 1.94, 2 at 1.97 and 1 at 2.03 Å) [ZnO₄, with angles of 97, 112, 115 and 116°]", "O1": "2 Zn at 1.86 Å (180° apart) and 4 K at 2.74 Å", "O2": "4 Zn (2 at 1.98 and 2 at 2.03 Å) and 2 K at 3.03 Å", "O3": "4 Zn (1 at 1.94, 2 at 1.97 and 1 at 2.47 Å) and 2 K at 2.89 Å"}, "shortest_distances_of_other_pairs_Å": {"Zn–Zn": 2.98, "K–Zn": 3.31, "K–K": 3.32}, "lowest_mixture_of_other_formulas": [{"formula": "K2Zn3O4", "space_group": "C2/c", "share_of_atoms": 0.6, "formation_energy_eV_per_atom": -1.587, "structure_is_from": "the Materials Project"}, {"formula": "ZnO", "space_group": "P6_3mc", "share_of_atoms": 0.4, "formation_energy_eV_per_atom": -1.636, "structure_is_from": "the Materials Project"}], "energy_above_that_mixture_meV_per_atom": 6}, "measured": ["The calculation began from the structure of COD 1528176 (Angewandte Chemie (German Edition) 89, 498, 1977).", "Measured on K2Zn6O7 (P42nm): volume 13.20 Å³/atom (diffraction)."], "notes_on_the_results": {"notes": ["DFT reaches this structure both by itself and after a learned potential has taken the relaxation's first steps. No distortion of lower symmetry was looked for, except any that an order of spins or orbitals brings, so the crystal may be unstable against one.", "The crystal's relaxation began in space group P4_2nm with 30 atoms in the primitive cell, and ended within 0.03 Å of the higher symmetry of space group P4_2/mnm.", "Through its 5 O, Zn1 shares edges with 4 Zn, and corners with 5 Zn (Zn–O–Zn 114 to 180°). Through its 4 O, Zn2 shares edges with 2 Zn, and corners with 8 Zn (Zn–O–Zn 108 to 158°). That count leaves out K.", "No other structure of this formula was found to lie lower.", "No moments survive from a start with parallel spins.", "The band gap is direct, at Γ."]}, "run_times": {"relaxation_and_ground_state": ["r²SCAN single point, 2 runs (30 atoms, 32 k-points, spin-polarised): 28 to 41 s each on 4 vCPUs (Intel Xeon 6975P-C).", "r²SCAN relaxation, 2 runs (30 atoms): 18 s (32 k-points, 5 steps) and 34 s (16 k-points, 6 steps) on 4 vCPUs.", "r²SCAN relaxation, 2 runs (30 atoms): 11 s (108 k-points, 2 steps) and 14 s (32 k-points, 4 steps) on 16 vCPUs.", "r²SCAN single point with band energies (30 atoms, 32 k-points, bands at 45 k-points): 70 s on 4 vCPUs (Intel Xeon 6975P-C).", "r²SCAN single point with band energies (30 atoms, 32 k-points, bands at 3 k-points): 23 s on 16 vCPUs (Intel Xeon).", "Together these used 26 vCPU-minutes."]}}